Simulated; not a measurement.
{"formula": "Rb3SbS4", "space_group": "Pnma", "property": "band gap", "method": {"name": "HSE06, without phonons or spin–orbit coupling, but for the values that name the coupling", "program": "dft", "known_error": "In our tests on 150 semiconductors to which it gave 1 to 4 eV, HSE06 missed the measured gap by 0.3 eV on average, and was up to about 1 eV too narrow in ionic ones."}, "notes": ["The change that spin–orbit coupling makes to the gap is from HSE06 made self-consistent with it."], "caution": "The crystal's structure or ground state is in some doubt; see the notes after the results.", "structure": {"cell": {"a": 9.541, "b": 11.051, "c": 9.721}, "sites": [["Rb", "4c", 0.1408, 0.25, 0.0845], ["Rb", "8d", 0.0547, 0.5428, 0.2969], ["Sb", "4c", 0.2206, 0.25, 0.5188], ["S", "4c", -0.0014, 0.25, 0.4138], ["S", "4c", 0.191, 0.25, 0.7576], ["S", "8d", 0.159, 0.5743, 0.9583]], "relaxed_in": "r²SCAN+rVV10", "starting_structure": "a measured one from the Crystallography Open Database"}, "values": {"band_gap_eV": 3.27, "gap_type": "direct", "valence_top_at": "Γ", "conduction_bottom_at": "Γ", "least_direct_gap_eV": 3.27, "band_gap_with_spin_orbit_eV": 3.28, "least_direct_gap_with_spin_orbit_eV": 3.28}, "ground_state": {"method": "r²SCAN+rVV10", "program": "dft", "energy_above_hull_meV_per_atom": 0, "band_gap_eV": 2.56, "band_gap_with_spin_orbit_eV": 2.56, "magnetic_order": "none"}, "notes_on_the_results": {"notes": ["The remaining notes are on the crystal's structure and ground state.", "Only estimates put some other structures of this formula higher, so one may still be lower. They rest on stored DFT results in the DFT code's r²SCAN, shifted by a fit to the scale of the DFT code's r²SCAN+rVV10. Only the shift depends on structures that a learned potential relaxed."]}, "run_times": {"this_property": ["HSE06 single point with band energies (32 atoms, 4 k-points, bands at 4 k-points): 25 s on 32 vCPUs (AMD EPYC).", "HSE06 single point (32 atoms, 4 k-points): 16 s on 32 vCPUs (AMD EPYC).", "HSE06+SOC single point (32 atoms, 4 k-points): 47 s on 32 vCPUs (AMD EPYC).", "Together these used 47 vCPU-minutes."]}}